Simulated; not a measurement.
{"formula": "Co2RhSn3", "space_group": "Cmmm", "property": "electric field gradients and quadrupole couplings", "method": {"name": "r²SCAN", "program": "our DFT code", "known_error": "In our tests on 74 crystals, none a known magnet or with a U, 83 quadrupole couplings lay typically 10% from the measured ones, but small ones can be far off, and in four salts with nearly degenerate d orbitals Fe's Mössbauer splittings were mostly 1.6 to 3 times too large."}, "notes": ["The gradients are for atoms at rest. Vzz is the tensor's principal value of largest size. A coupling is the size of eQVzz/h, for the isotope's tabulated quadrupole moment Q (Stone, IAEA, INDC(NDS)-0833, 2021). A site's number counts its element's sites in the structure's order.", "Spin–orbit coupling is left out, which can move the gradients at and beside Sn. In our tests it moved some heavy elements' by next to nothing, and Bi's in Bi₂Se₃ by over half.", "The remaining notes are on the crystal's structure and ground state.", "r²SCAN puts the magnetic metals Cr, Fe and Co too low in energy beside many of their compounds, so one that has been made can seem unstable, most of all where that element is among its competing phases. r²SCAN puts grey tin, the reference for Sn, about 0.1 eV per atom too far below white tin, the metal (against the real difference in Mehl et al., arXiv:2010.07168). So a metal's formation energy can be about 0.1 eV too high for each Sn atom, as our fit to measured intermetallics also finds, with a wide scatter. That changes its energy above the hull only where elemental Sn is a competing phase.", "r²SCAN can give a metal moments that are too large, or that the real one lacks, and can choose the wrong order."], "caution": "Some of these results are doubtful; see the notes after them.", "structure": {"cell": {"a": 5.3, "b": 9.464, "c": 4.314}, "sites": [["Co", "4e", 0.25, 0.25, 0], ["Rh", "2a", 0, 0, 0], ["Sn", "2b", 0.5, 0, 0], ["Sn", "4j", 0, 0.1718, 0.5]], "relaxed_in": "r²SCAN", "starting_structure": "a calculated one, made by putting other elements into a structure from the Materials Project or the Crystallography Open Database and relaxing it with the learned potential PET-OMat"}, "values": {"sites": {"Co": {"Vzz_1e21_V_per_m2": 2.17, "asymmetry": 0.95, "Vzz_axis": "towards a neighbouring Sn", "isotope": "59Co", "quadrupole_coupling_size_MHz": 22.1, "highest_NQR_line_MHz": 4.27}, "Rh": {"Vzz_1e21_V_per_m2": -7.55, "asymmetry": 0.6}, "Sn1": {"Vzz_1e21_V_per_m2": 47.1, "asymmetry": 0.02}, "Sn2": {"Vzz_1e21_V_per_m2": -18.8, "asymmetry": 0.27}}}, "ground_state": {"method": "r²SCAN", "program": "our DFT code", "energy_above_hull_meV_per_atom": 87, "magnetic_order": "antiferromagnetic"}, "repeats": [{"of": "a calculation of field gradients", "report": ["Electric field gradients at Co, by VASP in r²SCAN, for the crystal at rest. Vzz is the tensor's principal value of largest size, in 10²¹ V/m², and η its asymmetry. C_Q is the size of eQVzz/h, for ⁵⁹Co, which has spin 7/2 and Q = +420 mb. Every atom is held where it was in our DFT code's calculation of the field gradients.", "Co: Vzz = +2.06 towards a neighbouring Sn and η = 0.83, so ⁵⁹Co has C_Q = 20.9 MHz and its highest NQR line at 4.14 MHz.", "Vzz at other sites: Rh −7.99 to −6.31, Sn1 +42.5 to +44.9, Sn2 −17.8.", "Spin–orbit coupling is left out, which can move the gradients at and beside Sn.", "In our tests in r²SCAN, gradients of over 10²¹ V/m² differed between the two codes by 2.5% in the median, and by 14% or more at one site in ten.", "The number of sites follows from the structure, which the repeat holds, so it isn't checked."]}], "notes_on_the_results": {"notes": ["By Löwdin's projections, Co's d orbitals hold 7.94 electrons, and dxy + dx²−y² − (dxz + dyz)/2 − dz² is +0.05, with z along the axis of Vzz. These counts move charge from anions to cations, so they compare only between sites with like neighbours, and to about 0.03 electron. A positive imbalance makes Vzz more positive, but uneven p orbitals, which aren't counted, often outweigh it.", "At Rh, Sn1 and Sn2, a coarser mesh of k-points may change the gradient by up to a quarter, or by 0.04 × 10²¹ V/m² where it is small.", "The gradients are those of the magnetic state, whose order, uneven filling of the orbitals or slight distortion can give a site a gradient or an asymmetry that the structure's symmetry forbids. Where it makes a site's atoms differ, the largest is given. Vzz runs from −7.55 to −5.97 at Rh and from +44.7 to +47.1 at Sn1. An NQR line leaves out the hyperfine field of that order, which would split it.", "Where the asymmetry is near 1, Vzz's sign and axis say little.", "The remaining notes are on the crystal's structure and ground state.", "In its magnetic order, a distortion shifts atoms by up to 0.02 Å, which is averaged out in the structure that is given."]}, "run_times": {"this_property": ["Our DFT code, r²SCAN single point with electric field gradients, 2 runs (24 atoms, spin-polarised): 9.7 min (448 k-points) and 14 min (224 k-points) on 16 vCPUs (Intel Xeon).", "Our DFT code, r²SCAN single point with electric field gradients (24 atoms, 448 k-points, spin-polarised): 37 min on 32 vCPUs (Intel Xeon).", "Our DFT code, r²SCAN single point, 2 runs (24 atoms, 288 k-points, spin-polarised): 2.9 to 15 min each on 16 vCPUs (Intel Xeon).", "Together these used 31 vCPU-hours."]}}